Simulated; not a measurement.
{"formula": "Lu3NiRh2", "space_group": "P4/mmm", "property": "orbital make-up of the electronic states", "method": {"name": "r²SCAN, with Löwdin's projections of the states", "program": "our DFT code", "known_error": "In our tests on 61 crystals, our DFT code and VASP agreed within 0.05 eV on a centre and 1 point on a share nine times in ten, but another choice of orbitals often changes a share by 10 to 60% of itself, and typically moves a centre by 0.1 eV, or by 0.3 for an early metal's d and 0.7 for a metal's p."}, "notes": ["Our DFT code projects the states on free atoms' orbitals, made orthogonal by Löwdin's method, and our own script averages over energy, so counts and shares are approximate.", "A shell's centre is the mean energy of the middle 80% of its filled states, over all its element's atoms, and its marks are the means around their 10% and 90% points. Its count includes its share of the bonds, so a formally empty shell has one too.", "Energies are from the Fermi level, and states are counted down to −12 eV, or −17 for Lu 5d. A shell may have gaps between its marks, so its centre is a mean and needn't be a level. Weight in a distant band can pull a mark far out, and the centre too.", "Densities of states are of both spins, and are converged to about 5%, except beside narrow peaks and in dips. Those at the Fermi level are averaged over about 0.1 eV, so beside a steep edge they take in its tail.", "The rest of the states lies in shells that aren't named, such as most elements' outer s, or in no orbital, as between the atoms. Most metals' empty p shells aren't projected on, so their neighbours' counts and shares take in part of that weight.", "The d shell of Lu is wide enough to take in part of the neighbours' states, so its weight in the filled states and at the Fermi level can be too high.", "r²SCAN puts Lu's filled 4f levels too high, so their centre is too shallow.", "These states are calculated without spin–orbit coupling, which would split Lu 4f."], "values": {"filled_shells": {"Lu 5d": {"electrons_per_atom": 2.1, "centre_eV": -2.68, "lower_mark_eV": -4.3, "upper_mark_eV": -0.7}, "Lu 4f": {"electrons_per_atom": 14.0, "centre_eV": -4.62, "lower_mark_eV": -4.7, "upper_mark_eV": -4.6}, "Ni 3d": {"electrons_per_atom": 8.9, "centre_eV": -1.93, "lower_mark_eV": -2.8, "upper_mark_eV": -1.2}, "Rh 4d": {"electrons_per_atom": 8.4, "centre_eV": -2.72, "lower_mark_eV": -4.0, "upper_mark_eV": -1.6}}, "states_at_the_fermi_level_per_eV_per_atom": 0.45, "mean_states_per_eV_per_atom_in_ranges_from_the_fermi_level": {"−1.5 to 0 eV": 0.5, "−0.3 to 0 eV": 0.46, "0 to 0.3 eV": 0.54, "0 to 1.5 eV": 0.6}, "shares_at_the_fermi_level_percent": {"Lu 5d": 38, "Rh 4d": 22, "Ni 3d": 17, "the rest": 23}, "states_at_the_fermi_level_per_eV_per_atom_of_its_element": {"Lu 5d": 0.34, "Lu 4f": 0.002, "Ni 3d": 0.46, "Rh 4d": 0.31}}, "structure": {"cell": {"a": 3.297, "c": 10.06}, "sites": [["Lu", "1a", 0, 0, 0], ["Lu", "2g", 0, 0, 0.337], ["Ni", "1d", 0.5, 0.5, 0.5], ["Rh", "2h", 0.5, 0.5, 0.1691]], "relaxed_in": "r²SCAN", "starting_structure": "a calculated one from the Alexandria database"}, "ground_state": {"method": "r²SCAN", "program": "our DFT code", "energy_above_hull_meV_per_atom": 20, "magnetic_order": "none"}, "notes_on_the_results": {"notes": ["Within 1.5 eV of the Fermi level the density of states, per eV and atom and averaged over about 0.1 eV, is highest (1.21) at the lower end of that range. Within 1.5 eV of the Fermi level it is lowest (0.30) at −0.40 eV."]}, "run_times": {"this_property": ["Our DFT code, r²SCAN single point with density of states (6 atoms, 484 k-points, 2,800-point k-mesh for the density of states): 70 s on 4 vCPUs (Intel Xeon)."]}}